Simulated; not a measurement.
{"material": "amorphous Ga₀.₅Hf₀.₅O₁.₅N₀.₁₇ on GaN", "family": "amorphous insulators on GaN and silicon carbide", "design": {"channel": "GaN", "host": "Hf", "guest": "Ga", "share": 0.5, "nitrogen": 0.1}, "what": "one periodic stack of amorphous Ga₀.₅Hf₀.₅O₁.₅N₀.₁₇ and GaN(0001), with two interfaces", "formula": "Ga142Hf22H18N128O74", "method": "Quenched from the melt with the learned potential PET-MAD, and partly relaxed in r²SCAN with the channel's inner planes held. The barriers use this stack's line-up, HSE06 edges for the channel, and dielectric-dependent PBE0 edges for the vibrating glass. The channel is two mirrored halves, whose backs are capped with hydrogen and face each other across a gap.", "check_against_measurements": {"summary": "Barriers for holes were compared with 18 photoemission values from three groups, mostly of simple oxides on GaN. A change of insulator within one group's values was 0.63 eV off, against 1.03 eV for predicting no change, but among the metal oxides alone it was hardly better than predicting no change. Barriers for electrons failed the same check (1.6 eV off, no better than no change), and oxynitrides, the interface's own dipole and the other properties are unchecked.", "properties": {"barrier for holes": {"bar": "missed, with an error in a change of 0.63 eV, where 0.5 was allowed and predicting no change gives 1.03", "least_change_taken_as_resolved": "0.65 eV"}}, "failed": {"barrier for electrons": "an error in a change of 1.63 eV, against a bar of 0.50 and 1.60 for predicting no change"}}, "known_limit": "Against 12 measured cases on GaN and SiC, ten of this method's conduction edges were within about 0.8 eV, as often high as low. MgO's was about 3 eV too low, and that of an oxide of Al and Ti 1.5 eV too high. So a change in the barrier for electrons between insulators was no better than predicting none.", "caveats": ["By our own rule, a cell is partly crystallised if its cations' strongest Bragg peak is over half a perfect crystal's. Glassy ones have 0.15 to 0.4 of it, and some lie between.", "The hybrid's gaps of these glasses can miss those of real films by about 2 eV either way. Silica's is 9.9 eV against a measured 8.9 (Afanas'ev and Stesmans, 2000), and MgO's barriers on GaN are 2.3 eV for holes and 0.1 for electrons, against a measured 1.2 and 2.8 (Supardan and colleagues, 2019)."], "against_photoemission": "This very pair wasn't compared. In the check's Ga₂O₃ on GaN, the insulator's conduction edge over the channel's valence edge is 0.38 eV below one group's measured value, and the barrier for holes is within 0.1 eV of one group's measured value. In the check's HfO₂ on GaN, the barrier for holes is 0.31 eV above the median of 2 series of measurements (whose values span 1.3 eV). Nitrogen moves the valence edge, and this design may miss by another amount.", "quench_ps": 13.8, "partly_crystallised": false, "strongest_bragg_peak_of_the_cations": 0.227, "barriers_ev": {"electrons": 1.613, "holes": 0.272}, "r2scan_gap_at_one_k_point_ev": 1.832, "largest_force_left_ev_angstrom": 0.118, "structure_from_learned_potential": {"lattice_angstrom": [[9.567, 5.524, 0.0], [-9.567, 5.524, 0.0], [0.0, 0.0, 45.443]], "sites_fractional": [["Ga", 0.9973, 0.4993, 0.6157], ["Ga", 0.1693, 0.8336, 0.6168], ["Ga", 0.9982, 0.9975, 0.6186], ["Ga", 0.1634, 0.3338, 0.621], ["Ga", 0.3312, 0.6644, 0.6139], ["Ga", 0.3284, 0.16, 0.617], ["Ga", 0.4987, 0.4935, 0.6169], ["Ga", 0.661, 0.8283, 0.6167], ["Ga", 0.5032, 0.9949, 0.6158], ["Ga", 0.6661, 0.3345, 0.6163], ["Ga", 0.8321, 0.6657, 0.6158], ["Ga", 0.834, 0.1667, 0.6191], ["N", 0.1642, 0.6655, 0.6025], ["N", 0.3361, 0.997, 0.6029], ["N", 0.1623, 0.1669, 0.605], ["N", 0.3301, 0.4947, 0.604], ["N", 0.4979, 0.8265, 0.6009], ["N", 0.496, 0.3261, 0.6027], ["N", 0.6638, 0.6618, 0.6028], ["N", 0.8312, 0.9976, 0.6047], ["N", 0.6692, 0.1683, 0.6038], ["N", 0.8321, 0.4998, 0.6023], ["N", 0.0014, 0.8336, 0.6035], ["N", 0.9998, 0.3325, 0.6043], ["Ga", 0.1662, 0.6669, 0.5596], ["Ga", 0.3339, 0.9997, 0.56], ["Ga", 0.1659, 0.1672, 0.5611], ["Ga", 0.3325, 0.4982, 0.5605], ["Ga", 0.5002, 0.8326, 0.559], ["Ga", 0.4995, 0.3322, 0.56], ["Ga", 0.6659, 0.6659, 0.56], ["Ga", 0.8332, 0.9999, 0.5609], ["Ga", 0.6676, 0.1672, 0.5605], ["Ga", 0.8331, 0.4999, 0.5596], ["Ga", 0.0004, 0.8338, 0.5603], ["Ga", 0.0004, 0.3327, 0.5608], ["N", 0.0, 0.5, 0.5462], ["N", 0.1667, 0.8333, 0.5462], ["N", 0.0, 0.0, 0.5462], ["N", 0.1667, 0.3333, 0.5462], ["N", 0.3333, 0.6667, 0.5462], ["N", 0.3333, 0.1667, 0.5462], ["N", 0.5, 0.5, 0.5462], ["N", 0.6667, 0.8333, 0.5462], ["N", 0.5, 0.0, 0.5462], ["N", 0.6667, 0.3333, 0.5462], ["N", 0.8333, 0.6667, 0.5462], ["N", 0.8333, 0.1667, 0.5462], ["Ga", 0.0, 0.5, 0.5031], ["Ga", 0.1667, 0.8333, 0.5031], ["Ga", 0.0, 0.0, 0.5031], ["Ga", 0.1667, 0.3333, 0.5031], ["Ga", 0.3333, 0.6667, 0.5031], ["Ga", 0.3333, 0.1667, 0.5031], ["Ga", 0.5, 0.5, 0.5031], ["Ga", 0.6667, 0.8333, 0.5031], ["Ga", 0.5, 0.0, 0.5031], ["Ga", 0.6667, 0.3333, 0.5031], ["Ga", 0.8333, 0.6667, 0.5031], ["Ga", 0.8333, 0.1667, 0.5031], ["N", 0.1667, 0.6667, 0.489], ["N", 0.3333, 1.0, 0.489], ["N", 0.1667, 0.1667, 0.489], ["N", 0.3333, 0.5, 0.489], ["N", 0.5, 0.8333, 0.489], ["N", 0.5, 0.3333, 0.489], ["N", 0.6667, 0.6667, 0.489], ["N", 0.8333, 1.0, 0.489], ["N", 0.6667, 0.1667, 0.489], ["N", 0.8333, 0.5, 0.489], ["N", 0.0, 0.8333, 0.489], ["N", 1.0, 0.3333, 0.489], ["Ga", 0.1667, 0.6667, 0.446], ["Ga", 0.3333, 1.0, 0.446], ["Ga", 0.1667, 0.1667, 0.446], ["Ga", 0.3333, 0.5, 0.446], ["Ga", 0.5, 0.8333, 0.446], ["Ga", 0.5, 0.3333, 0.446], ["Ga", 0.6667, 0.6667, 0.446], ["Ga", 0.8333, 1.0, 0.446], ["Ga", 0.6667, 0.1667, 0.446], ["Ga", 0.8333, 0.5, 0.446], ["Ga", 0.0, 0.8333, 0.446], ["Ga", 1.0, 0.3333, 0.446], ["N", 0.0, 0.5, 0.4319], ["N", 0.1667, 0.8333, 0.4319], ["N", 0.0, 0.0, 0.4319], ["N", 0.1667, 0.3333, 0.4319], ["N", 0.3333, 0.6667, 0.4319], ["N", 0.3333, 0.1667, 0.4319], ["N", 0.5, 0.5, 0.4319], ["N", 0.6667, 0.8333, 0.4319], ["N", 0.5, 0.0, 0.4319], ["N", 0.6667, 0.3333, 0.4319], ["N", 0.8333, 0.6667, 0.4319], ["N", 0.8333, 0.1667, 0.4319], ["Ga", 0.0, 0.5, 0.3888], ["Ga", 0.1667, 0.8333, 0.3888], ["Ga", 0.0, 0.0, 0.3888], ["Ga", 0.1667, 0.3333, 0.3888], ["Ga", 0.3333, 0.6667, 0.3888], ["Ga", 0.3333, 0.1667, 0.3888], ["Ga", 0.5, 0.5, 0.3888], ["Ga", 0.6667, 0.8333, 0.3888], ["Ga", 0.5, 0.0, 0.3888], ["Ga", 0.6667, 0.3333, 0.3888], ["Ga", 0.8333, 0.6667, 0.3888], ["Ga", 0.8333, 0.1667, 0.3888], ["N", 0.1667, 0.6667, 0.3747], ["N", 0.3333, 1.0, 0.3747], ["N", 0.1667, 0.1667, 0.3747], ["N", 0.3333, 0.5, 0.3747], ["N", 0.5, 0.8333, 0.3747], ["N", 0.5, 0.3333, 0.3747], ["N", 0.6667, 0.6667, 0.3747], ["N", 0.8333, 1.0, 0.3747], ["N", 0.6667, 0.1667, 0.3747], ["N", 0.8333, 0.5, 0.3747], ["N", 0.0, 0.8333, 0.3747], ["N", 1.0, 0.3333, 0.3747], ["H", 0.3333, 1.0, 0.3523], ["H", 0.1667, 0.1667, 0.3523], ["H", 0.3333, 0.5, 0.3523], ["H", 0.5, 0.8333, 0.3523], ["H", 0.6667, 0.6667, 0.3523], ["H", 0.6667, 0.1667, 0.3523], ["H", 0.8333, 0.5, 0.3523], ["H", 0.0, 0.8333, 0.3523], ["H", 1.0, 0.3333, 0.3523], ["Ga", 0.003, 0.5036, 0.0009], ["Ga", 0.1683, 0.8323, 0.0021], ["Ga", 0.0052, 0.0028, 0.0012], ["Ga", 0.1722, 0.333, 0.9993], ["Ga", 0.3353, 0.6624, 0.0016], ["Ga", 0.3343, 0.1655, 0.0026], ["Ga", 0.5012, 0.5058, 0.0014], ["Ga", 0.6733, 0.8396, 0.9988], ["Ga", 0.5037, 0.0048, 0.9998], ["Ga", 0.6733, 0.3383, 0.0001], ["Ga", 0.8361, 0.669, 0.9987], ["Ga", 0.8387, 0.1718, 0.0004], ["N", 0.1705, 0.667, 0.0152], ["N", 0.3365, 0.9998, 0.0148], ["N", 0.1692, 0.1673, 0.0153], ["N", 0.3342, 0.4976, 0.0158], ["N", 0.5034, 0.8358, 0.0123], ["N", 0.5039, 0.3365, 0.0138], ["N", 0.6711, 0.6713, 0.0133], ["N", 0.8382, 0.0049, 0.0142], ["N", 0.6689, 0.1696, 0.0144], ["N", 0.8362, 0.5045, 0.0142], ["N", 0.0005, 0.8326, 0.0141], ["N", 0.007, 0.338, 0.0135], ["Ga", 0.167, 0.6663, 0.0577], ["Ga", 0.3341, 0.9999, 0.0577], ["Ga", 0.1668, 0.1671, 0.0577], ["Ga", 0.333, 0.499, 0.0579], ["Ga", 0.5008, 0.8339, 0.0566], ["Ga", 0.501, 0.3341, 0.0571], ["Ga", 0.6678, 0.6676, 0.0568], ["Ga", 0.8339, 0.0007, 0.0571], ["Ga", 0.6669, 0.1671, 0.0572], ["Ga", 0.8337, 0.5009, 0.0572], ["Ga", 0.9995, 0.8328, 0.0572], ["Ga", 0.0014, 0.3341, 0.0568], ["N", 0.0, 0.5, 0.0712], ["N", 0.1667, 0.8333, 0.0712], ["N", 0.0, 0.0, 0.0712], ["N", 0.1667, 0.3333, 0.0712], ["N", 0.3333, 0.6667, 0.0712], ["N", 0.3333, 0.1667, 0.0712], ["N", 0.5, 0.5, 0.0712], ["N", 0.6667, 0.8333, 0.0712], ["N", 0.5, 0.0, 0.0712], ["N", 0.6667, 0.3333, 0.0712], ["N", 0.8333, 0.6667, 0.0712], ["N", 0.8333, 0.1667, 0.0712], ["Ga", 0.0, 0.5, 0.1143], ["Ga", 0.1667, 0.8333, 0.1143], ["Ga", 0.0, 0.0, 0.1143], ["Ga", 0.1667, 0.3333, 0.1143], ["Ga", 0.3333, 0.6667, 0.1143], ["Ga", 0.3333, 0.1667, 0.1143], ["Ga", 0.5, 0.5, 0.1143], ["Ga", 0.6667, 0.8333, 0.1143], ["Ga", 0.5, 0.0, 0.1143], ["Ga", 0.6667, 0.3333, 0.1143], ["Ga", 0.8333, 0.6667, 0.1143], ["Ga", 0.8333, 0.1667, 0.1143], ["N", 0.1667, 0.6667, 0.1284], ["N", 0.3333, 1.0, 0.1284], ["N", 0.1667, 0.1667, 0.1284], ["N", 0.3333, 0.5, 0.1284], ["N", 0.5, 0.8333, 0.1284], ["N", 0.5, 0.3333, 0.1284], ["N", 0.6667, 0.6667, 0.1284], ["N", 0.8333, 1.0, 0.1284], ["N", 0.6667, 0.1667, 0.1284], ["N", 0.8333, 0.5, 0.1284], ["N", 0.0, 0.8333, 0.1284], ["N", 1.0, 0.3333, 0.1284], ["Ga", 0.1667, 0.6667, 0.1715], ["Ga", 0.3333, 1.0, 0.1715], ["Ga", 0.1667, 0.1667, 0.1715], ["Ga", 0.3333, 0.5, 0.1715], ["Ga", 0.5, 0.8333, 0.1715], ["Ga", 0.5, 0.3333, 0.1715], ["Ga", 0.6667, 0.6667, 0.1715], ["Ga", 0.8333, 1.0, 0.1715], ["Ga", 0.6667, 0.1667, 0.1715], ["Ga", 0.8333, 0.5, 0.1715], ["Ga", 0.0, 0.8333, 0.1715], ["Ga", 1.0, 0.3333, 0.1715], ["N", 0.0, 0.5, 0.1855], ["N", 0.1667, 0.8333, 0.1855], ["N", 0.0, 0.0, 0.1855], ["N", 0.1667, 0.3333, 0.1855], ["N", 0.3333, 0.6667, 0.1855], ["N", 0.3333, 0.1667, 0.1855], ["N", 0.5, 0.5, 0.1855], ["N", 0.6667, 0.8333, 0.1855], ["N", 0.5, 0.0, 0.1855], ["N", 0.6667, 0.3333, 0.1855], ["N", 0.8333, 0.6667, 0.1855], ["N", 0.8333, 0.1667, 0.1855], ["Ga", 0.0, 0.5, 0.2286], ["Ga", 0.1667, 0.8333, 0.2286], ["Ga", 0.0, 0.0, 0.2286], ["Ga", 0.1667, 0.3333, 0.2286], ["Ga", 0.3333, 0.6667, 0.2286], ["Ga", 0.3333, 0.1667, 0.2286], ["Ga", 0.5, 0.5, 0.2286], ["Ga", 0.6667, 0.8333, 0.2286], ["Ga", 0.5, 0.0, 0.2286], ["Ga", 0.6667, 0.3333, 0.2286], ["Ga", 0.8333, 0.6667, 0.2286], ["Ga", 0.8333, 0.1667, 0.2286], ["N", 0.1667, 0.6667, 0.2427], ["N", 0.3333, 1.0, 0.2427], ["N", 0.1667, 0.1667, 0.2427], ["N", 0.3333, 0.5, 0.2427], ["N", 0.5, 0.8333, 0.2427], ["N", 0.5, 0.3333, 0.2427], ["N", 0.6667, 0.6667, 0.2427], ["N", 0.8333, 1.0, 0.2427], ["N", 0.6667, 0.1667, 0.2427], ["N", 0.8333, 0.5, 0.2427], ["N", 0.0, 0.8333, 0.2427], ["N", 1.0, 0.3333, 0.2427], ["H", 0.3333, 1.0, 0.2651], ["H", 0.1667, 0.1667, 0.2651], ["H", 0.3333, 0.5, 0.2651], ["H", 0.5, 0.8333, 0.2651], ["H", 0.6667, 0.6667, 0.2651], ["H", 0.6667, 0.1667, 0.2651], ["H", 0.8333, 0.5, 0.2651], ["H", 0.0, 0.8333, 0.2651], ["H", 1.0, 0.3333, 0.2651], ["O", 0.2548, 0.0276, 0.9116], ["O", 0.8365, 0.6917, 0.7439], ["Ga", 0.6963, 0.0366, 0.7472], ["O", 0.3219, 0.6692, 0.6553], ["Hf", 0.4292, 0.2471, 0.8115], ["N", 0.6768, 0.3577, 0.957], ["O", 0.208, 0.7506, 0.8714], ["Ga", 0.3982, 0.5001, 0.7864], ["O", 0.8307, 0.1972, 0.9611], ["O", 0.8715, 0.5222, 0.7126], ["Hf", 0.4847, 0.2871, 0.6837], ["O", 0.1641, 0.6382, 0.7116], ["O", 0.451, 0.9957, 0.8756], ["Hf", 0.5925, 0.6871, 0.8635], ["Hf", 0.2416, 0.9163, 0.7874], ["Ga", 0.0724, 0.5722, 0.8624], ["O", 0.4731, 0.4493, 0.6564], ["O", 0.0007, 0.5427, 0.9609], ["O", 0.526, 0.6411, 0.8198], ["Ga", 0.2518, 0.5341, 0.7341], ["O", 0.8478, 0.1774, 0.6601], ["Ga", 0.0127, 0.3345, 0.9051], ["O", 0.2982, 0.123, 0.776], ["O", 0.0623, 0.8876, 0.8556], ["O", 0.6182, 0.2648, 0.9007], ["O", 0.2946, 0.3893, 0.7524], ["O", 0.1183, 0.7234, 0.8091], ["Hf", 0.429, 0.0042, 0.7239], ["O", 0.0032, 0.3754, 0.8658], ["O", 0.3939, 0.8438, 0.8058], ["O", 0.8404, 0.6775, 0.9552], ["O", 0.3422, 0.1625, 0.9614], ["O", 0.8836, 0.9573, 0.7821], ["O", 0.9925, 0.973, 0.6603], ["Ga", 0.585, 0.7008, 0.7301], ["O", 0.5927, 0.2945, 0.8442], ["O", 0.9954, 0.5263, 0.6564], ["O", 0.5764, 0.3538, 0.7837], ["O", 0.795, 0.121, 0.7126], ["O", 0.3873, 0.3282, 0.9175], ["Hf", 0.7059, 0.4887, 0.7537], ["O", 0.8287, 0.1787, 0.7708], ["Ga", 0.8222, 0.8147, 0.6745], ["Ga", 0.1615, 0.9769, 0.6794], ["O", 0.0593, 0.3754, 0.7296], ["O", 0.0224, 0.0008, 0.9606], ["O", 0.1859, 0.3081, 0.9592], ["Ga", 0.3308, 0.9639, 0.94], ["N", 0.6139, 0.8433, 0.7577], ["Hf", 0.54, 0.99, 0.836], ["N", 0.3067, 0.6065, 0.7735], ["Ga", 0.1812, 0.6597, 0.944], ["O", 0.6659, 0.9426, 0.8106], ["Ga", 0.2434, 0.6556, 0.8074], ["Ga", 0.8451, 0.5186, 0.9389], ["O", 0.7881, 0.6421, 0.7997], ["Ga", 0.6718, 0.0885, 0.6803], ["Hf", 0.489, 0.3142, 0.8798], ["Hf", 0.9302, 0.9422, 0.8661], ["O", 0.2154, 0.5494, 0.8395], ["O", 0.3107, 0.1301, 0.6569], ["Ga", 0.832, 0.512, 0.6745], ["O", 0.9923, 0.0159, 0.9078], ["Ga", 0.4315, 0.8039, 0.7667], ["O", 0.1839, 0.8343, 0.6584], ["Hf", 0.6849, 0.1873, 0.9361], ["O", 0.3204, 0.3082, 0.7005], ["Ga", 0.3776, 0.7724, 0.8875], ["Hf", 0.8575, 0.1018, 0.8087], ["Hf", 0.0304, 0.6869, 0.7355], ["Hf", 0.9965, 0.2247, 0.6982], ["Ga", 0.9213, 0.5958, 0.8057], ["N", 0.4194, 0.6178, 0.7057], ["O", 0.707, 0.859, 0.959], ["O", 0.1492, 0.5143, 0.9169], ["Hf", 0.9353, 0.9048, 0.7419], ["O", 0.5096, 0.0375, 0.9575], ["O", 0.4824, 0.4951, 0.9606], ["O", 0.0662, 0.8608, 0.765], ["O", 0.5248, 0.8311, 0.8611], ["Hf", 0.318, 0.482, 0.9296], ["O", 0.5825, 0.5114, 0.8738], ["Ga", 0.9621, 0.3655, 0.7662], ["O", 0.0369, 0.8421, 0.7069], ["O", 0.1858, 0.826, 0.9621], ["O", 0.8298, 0.6665, 0.6573], ["N", 0.29, 0.844, 0.7512], ["O", 0.5849, 0.3994, 0.7187], ["O", 0.3679, 0.0355, 0.8241], ["O", 0.7727, 0.8205, 0.8397], ["O", 0.6539, 0.7933, 0.6572], ["O", 0.763, 0.8259, 0.7113], ["O", 0.6741, 0.3688, 0.6568], ["O", 0.3031, 0.0797, 0.7115], ["Hf", 0.171, 0.1492, 0.931], ["O", 0.9034, 0.5122, 0.842], ["Ga", 0.4919, 0.7822, 0.6764], ["O", 0.1584, 0.2958, 0.9034], ["Hf", 0.2496, 0.2043, 0.7386], ["N", 0.3252, 0.3577, 0.816], ["O", 0.4227, 0.6246, 0.8969], ["O", 0.8831, 0.495, 0.901], ["O", 0.9966, 0.1243, 0.8425], ["O", 0.5286, 0.913, 0.7054], ["Hf", 0.7791, 0.3289, 0.8671], ["Ga", 0.1636, 0.6646, 0.6724], ["Ga", 0.4987, 0.3415, 0.95], ["O", 0.5603, 0.0847, 0.7555], ["O", 0.577, 0.5888, 0.7632], ["O", 0.7626, 0.7969, 0.8951], ["O", 0.3034, 0.6092, 0.9626], ["O", 0.0357, 0.32, 0.8016], ["N", 0.9224, 0.511, 0.7688], ["N", 0.0488, 0.1059, 0.7234], ["Ga", 0.3424, 0.4604, 0.6798], ["O", 0.5524, 0.9616, 0.652], ["O", 0.8212, 0.2147, 0.9026], ["Hf", 0.8465, 0.851, 0.9359], ["O", 0.1564, 0.3521, 0.6634], ["Hf", 0.1519, 0.3386, 0.8358], ["Hf", 0.2631, 0.9769, 0.8675], ["Hf", 0.6988, 0.762, 0.7961], ["O", 0.3344, 0.8093, 0.9237], ["O", 0.3111, 0.1791, 0.86], ["O", 0.7437, 0.1638, 0.8393], ["O", 0.5578, 0.1561, 0.6923]]}, "structure_after_r2scan": {"lattice_angstrom": [[9.567, 5.524, 0.0], [-9.567, 5.524, 0.0], [0.0, 0.0, 45.443]], "sites_fractional": [["Ga", 0.9964, 0.4992, 0.6158], ["Ga", 0.1682, 0.8338, 0.6171], ["Ga", 0.9971, 0.9978, 0.6186], ["Ga", 0.1625, 0.3339, 0.6212], ["Ga", 0.3302, 0.6649, 0.6141], ["Ga", 0.3276, 0.1603, 0.6173], ["Ga", 0.498, 0.494, 0.6171], ["Ga", 0.6598, 0.8284, 0.6171], ["Ga", 0.5023, 0.9951, 0.616], ["Ga", 0.6652, 0.3348, 0.6165], ["Ga", 0.8314, 0.6662, 0.6161], ["Ga", 0.8327, 0.1664, 0.6194], ["N", 0.1632, 0.6658, 0.6024], ["N", 0.3351, 0.9972, 0.603], ["N", 0.1615, 0.167, 0.6049], ["N", 0.3293, 0.4951, 0.604], ["N", 0.4972, 0.8267, 0.6009], ["N", 0.4952, 0.3265, 0.6028], ["N", 0.6633, 0.6622, 0.6029], ["N", 0.83, 0.9975, 0.6046], ["N", 0.6683, 0.1685, 0.6038], ["N", 0.8313, 0.5003, 0.6023], ["N", 0.0008, 0.8339, 0.6035], ["N", 0.9989, 0.3325, 0.6043], ["Ga", 0.1661, 0.667, 0.5597], ["Ga", 0.3339, 0.9998, 0.5603], ["Ga", 0.1657, 0.1673, 0.5613], ["Ga", 0.3324, 0.4982, 0.5607], ["Ga", 0.5002, 0.8326, 0.5592], ["Ga", 0.4994, 0.3322, 0.5602], ["Ga", 0.6659, 0.666, 0.5602], ["Ga", 0.8331, 0.9999, 0.5611], ["Ga", 0.6676, 0.1673, 0.5607], ["Ga", 0.833, 0.5001, 0.5598], ["Ga", 0.0004, 0.8338, 0.5605], ["Ga", 0.0004, 0.3327, 0.561], ["N", 0.0, 0.5, 0.5462], ["N", 0.1667, 0.8333, 0.5462], ["N", 0.0, 0.0, 0.5462], ["N", 0.1667, 0.3333, 0.5462], ["N", 0.3333, 0.6667, 0.5462], ["N", 0.3333, 0.1667, 0.5462], ["N", 0.5, 0.5, 0.5462], ["N", 0.6667, 0.8333, 0.5462], ["N", 0.5, 0.0, 0.5462], ["N", 0.6667, 0.3333, 0.5462], ["N", 0.8333, 0.6667, 0.5462], ["N", 0.8333, 0.1667, 0.5462], ["Ga", 0.0, 0.5, 0.5031], ["Ga", 0.1667, 0.8333, 0.5031], ["Ga", 0.0, 0.0, 0.5031], ["Ga", 0.1667, 0.3333, 0.5031], ["Ga", 0.3333, 0.6667, 0.5031], ["Ga", 0.3333, 0.1667, 0.5031], ["Ga", 0.5, 0.5, 0.5031], ["Ga", 0.6667, 0.8333, 0.5031], ["Ga", 0.5, 0.0, 0.5031], ["Ga", 0.6667, 0.3333, 0.5031], ["Ga", 0.8333, 0.6667, 0.5031], ["Ga", 0.8333, 0.1667, 0.5031], ["N", 0.1667, 0.6667, 0.489], ["N", 0.3333, 1.0, 0.489], ["N", 0.1667, 0.1667, 0.489], ["N", 0.3333, 0.5, 0.489], ["N", 0.5, 0.8333, 0.489], ["N", 0.5, 0.3333, 0.489], ["N", 0.6667, 0.6667, 0.489], ["N", 0.8333, 1.0, 0.489], ["N", 0.6667, 0.1667, 0.489], ["N", 0.8333, 0.5, 0.489], ["N", 0.0, 0.8333, 0.489], ["N", 1.0, 0.3333, 0.489], ["Ga", 0.1667, 0.6667, 0.446], ["Ga", 0.3333, 1.0, 0.446], ["Ga", 0.1667, 0.1667, 0.446], ["Ga", 0.3333, 0.5, 0.446], ["Ga", 0.5, 0.8333, 0.446], ["Ga", 0.5, 0.3333, 0.446], ["Ga", 0.6667, 0.6667, 0.446], ["Ga", 0.8333, 1.0, 0.446], ["Ga", 0.6667, 0.1667, 0.446], ["Ga", 0.8333, 0.5, 0.446], ["Ga", 0.0, 0.8333, 0.446], ["Ga", 1.0, 0.3333, 0.446], ["N", 0.0, 0.5, 0.4319], ["N", 0.1667, 0.8333, 0.4319], ["N", 0.0, 0.0, 0.4319], ["N", 0.1667, 0.3333, 0.4319], ["N", 0.3333, 0.6667, 0.4319], ["N", 0.3333, 0.1667, 0.4319], ["N", 0.5, 0.5, 0.4319], ["N", 0.6667, 0.8333, 0.4319], ["N", 0.5, 0.0, 0.4319], ["N", 0.6667, 0.3333, 0.4319], ["N", 0.8333, 0.6667, 0.4319], ["N", 0.8333, 0.1667, 0.4319], ["Ga", 0.0, 0.5, 0.3888], ["Ga", 0.1667, 0.8333, 0.3888], ["Ga", 0.0, 0.0, 0.3888], ["Ga", 0.1667, 0.3333, 0.3888], ["Ga", 0.3333, 0.6667, 0.3888], ["Ga", 0.3333, 0.1667, 0.3888], ["Ga", 0.5, 0.5, 0.3888], ["Ga", 0.6667, 0.8333, 0.3888], ["Ga", 0.5, 0.0, 0.3888], ["Ga", 0.6667, 0.3333, 0.3888], ["Ga", 0.8333, 0.6667, 0.3888], ["Ga", 0.8333, 0.1667, 0.3888], ["N", 0.1667, 0.6667, 0.3747], ["N", 0.3333, 1.0, 0.3747], ["N", 0.1667, 0.1667, 0.3747], ["N", 0.3333, 0.5, 0.3747], ["N", 0.5, 0.8333, 0.3747], ["N", 0.5, 0.3333, 0.3747], ["N", 0.6667, 0.6667, 0.3747], ["N", 0.8333, 1.0, 0.3747], ["N", 0.6667, 0.1667, 0.3747], ["N", 0.8333, 0.5, 0.3747], ["N", 0.0, 0.8333, 0.3747], ["N", 1.0, 0.3333, 0.3747], ["H", 0.3333, 1.0, 0.3523], ["H", 0.1667, 0.1667, 0.3523], ["H", 0.3333, 0.5, 0.3523], ["H", 0.5, 0.8333, 0.3523], ["H", 0.6667, 0.6667, 0.3523], ["H", 0.6667, 0.1667, 0.3523], ["H", 0.8333, 0.5, 0.3523], ["H", 0.0, 0.8333, 0.3523], ["H", 1.0, 0.3333, 0.3523], ["Ga", 0.0019, 0.5046, 0.0006], ["Ga", 0.1671, 0.8331, 0.002], ["Ga", 0.004, 0.0039, 0.0009], ["Ga", 0.171, 0.3338, 0.9991], ["Ga", 0.3338, 0.6629, 0.0012], ["Ga", 0.3327, 0.1663, 0.0021], ["Ga", 0.5, 0.5067, 0.0009], ["Ga", 0.6721, 0.8406, 0.9986], ["Ga", 0.5022, 0.0055, 0.9995], ["Ga", 0.6717, 0.3392, 0.9998], ["Ga", 0.8352, 0.67, 0.9983], ["Ga", 0.837, 0.1727, 0.9999], ["N", 0.1695, 0.6678, 0.0152], ["N", 0.3355, 0.0009, 0.0147], ["N", 0.1683, 0.1681, 0.0152], ["N", 0.3334, 0.4985, 0.0156], ["N", 0.5021, 0.8366, 0.0122], ["N", 0.5024, 0.3372, 0.0138], ["N", 0.6703, 0.6721, 0.0132], ["N", 0.8373, 0.0061, 0.014], ["N", 0.6673, 0.1703, 0.0143], ["N", 0.8351, 0.5054, 0.0142], ["N", 0.9994, 0.8335, 0.0141], ["N", 0.0057, 0.3387, 0.0134], ["Ga", 0.167, 0.6664, 0.0575], ["Ga", 0.3341, 0.0, 0.0575], ["Ga", 0.1666, 0.1672, 0.0575], ["Ga", 0.3328, 0.499, 0.0577], ["Ga", 0.5007, 0.834, 0.0563], ["Ga", 0.5008, 0.3341, 0.0569], ["Ga", 0.6678, 0.6677, 0.0565], ["Ga", 0.8339, 0.001, 0.0568], ["Ga", 0.6667, 0.1672, 0.057], ["Ga", 0.8335, 0.5011, 0.057], ["Ga", 0.9993, 0.8329, 0.057], ["Ga", 0.0014, 0.3341, 0.0566], ["N", 0.0, 0.5, 0.0712], ["N", 0.1667, 0.8333, 0.0712], ["N", 0.0, 0.0, 0.0712], ["N", 0.1667, 0.3333, 0.0712], ["N", 0.3333, 0.6667, 0.0712], ["N", 0.3333, 0.1667, 0.0712], ["N", 0.5, 0.5, 0.0712], ["N", 0.6667, 0.8333, 0.0712], ["N", 0.5, 0.0, 0.0712], ["N", 0.6667, 0.3333, 0.0712], ["N", 0.8333, 0.6667, 0.0712], ["N", 0.8333, 0.1667, 0.0712], ["Ga", 0.0, 0.5, 0.1143], ["Ga", 0.1667, 0.8333, 0.1143], ["Ga", 0.0, 0.0, 0.1143], ["Ga", 0.1667, 0.3333, 0.1143], ["Ga", 0.3333, 0.6667, 0.1143], ["Ga", 0.3333, 0.1667, 0.1143], ["Ga", 0.5, 0.5, 0.1143], ["Ga", 0.6667, 0.8333, 0.1143], ["Ga", 0.5, 0.0, 0.1143], ["Ga", 0.6667, 0.3333, 0.1143], ["Ga", 0.8333, 0.6667, 0.1143], ["Ga", 0.8333, 0.1667, 0.1143], ["N", 0.1667, 0.6667, 0.1284], ["N", 0.3333, 1.0, 0.1284], ["N", 0.1667, 0.1667, 0.1284], ["N", 0.3333, 0.5, 0.1284], ["N", 0.5, 0.8333, 0.1284], ["N", 0.5, 0.3333, 0.1284], ["N", 0.6667, 0.6667, 0.1284], ["N", 0.8333, 1.0, 0.1284], ["N", 0.6667, 0.1667, 0.1284], ["N", 0.8333, 0.5, 0.1284], ["N", 0.0, 0.8333, 0.1284], ["N", 1.0, 0.3333, 0.1284], ["Ga", 0.1667, 0.6667, 0.1715], ["Ga", 0.3333, 1.0, 0.1715], ["Ga", 0.1667, 0.1667, 0.1715], ["Ga", 0.3333, 0.5, 0.1715], ["Ga", 0.5, 0.8333, 0.1715], ["Ga", 0.5, 0.3333, 0.1715], ["Ga", 0.6667, 0.6667, 0.1715], ["Ga", 0.8333, 1.0, 0.1715], ["Ga", 0.6667, 0.1667, 0.1715], ["Ga", 0.8333, 0.5, 0.1715], ["Ga", 0.0, 0.8333, 0.1715], ["Ga", 1.0, 0.3333, 0.1715], ["N", 0.0, 0.5, 0.1855], ["N", 0.1667, 0.8333, 0.1855], ["N", 0.0, 0.0, 0.1855], ["N", 0.1667, 0.3333, 0.1855], ["N", 0.3333, 0.6667, 0.1855], ["N", 0.3333, 0.1667, 0.1855], ["N", 0.5, 0.5, 0.1855], ["N", 0.6667, 0.8333, 0.1855], ["N", 0.5, 0.0, 0.1855], ["N", 0.6667, 0.3333, 0.1855], ["N", 0.8333, 0.6667, 0.1855], ["N", 0.8333, 0.1667, 0.1855], ["Ga", 0.0, 0.5, 0.2286], ["Ga", 0.1667, 0.8333, 0.2286], ["Ga", 0.0, 0.0, 0.2286], ["Ga", 0.1667, 0.3333, 0.2286], ["Ga", 0.3333, 0.6667, 0.2286], ["Ga", 0.3333, 0.1667, 0.2286], ["Ga", 0.5, 0.5, 0.2286], ["Ga", 0.6667, 0.8333, 0.2286], ["Ga", 0.5, 0.0, 0.2286], ["Ga", 0.6667, 0.3333, 0.2286], ["Ga", 0.8333, 0.6667, 0.2286], ["Ga", 0.8333, 0.1667, 0.2286], ["N", 0.1667, 0.6667, 0.2427], ["N", 0.3333, 1.0, 0.2427], ["N", 0.1667, 0.1667, 0.2427], ["N", 0.3333, 0.5, 0.2427], ["N", 0.5, 0.8333, 0.2427], ["N", 0.5, 0.3333, 0.2427], ["N", 0.6667, 0.6667, 0.2427], ["N", 0.8333, 1.0, 0.2427], ["N", 0.6667, 0.1667, 0.2427], ["N", 0.8333, 0.5, 0.2427], ["N", 0.0, 0.8333, 0.2427], ["N", 1.0, 0.3333, 0.2427], ["H", 0.3333, 1.0, 0.2651], ["H", 0.1667, 0.1667, 0.2651], ["H", 0.3333, 0.5, 0.2651], ["H", 0.5, 0.8333, 0.2651], ["H", 0.6667, 0.6667, 0.2651], ["H", 0.6667, 0.1667, 0.2651], ["H", 0.8333, 0.5, 0.2651], ["H", 0.0, 0.8333, 0.2651], ["H", 1.0, 0.3333, 0.2651], ["O", 0.25, 0.0276, 0.9114], ["O", 0.8304, 0.6931, 0.7436], ["Ga", 0.6917, 0.0369, 0.7478], ["O", 0.3194, 0.6711, 0.6552], ["Hf", 0.4226, 0.2474, 0.8115], ["N", 0.6739, 0.3587, 0.957], ["O", 0.2034, 0.7519, 0.8711], ["Ga", 0.3915, 0.5001, 0.7863], ["O", 0.8256, 0.1981, 0.9609], ["O", 0.8722, 0.5262, 0.7123], ["Hf", 0.4849, 0.2906, 0.684], ["O", 0.162, 0.6411, 0.7117], ["O", 0.4451, 0.9964, 0.8756], ["Hf", 0.5884, 0.6895, 0.8634], ["Hf", 0.236, 0.9173, 0.7872], ["Ga", 0.0674, 0.5725, 0.8628], ["O", 0.4715, 0.4509, 0.6564], ["O", 0.9979, 0.5436, 0.9609], ["O", 0.5207, 0.6428, 0.82], ["Ga", 0.2482, 0.5343, 0.7342], ["O", 0.8438, 0.1772, 0.6602], ["Ga", 0.0075, 0.3341, 0.905], ["O", 0.2941, 0.1242, 0.7759], ["O", 0.056, 0.8892, 0.8556], ["O", 0.6138, 0.2675, 0.901], ["O", 0.2884, 0.3891, 0.7521], ["O", 0.1129, 0.7253, 0.8093], ["Hf", 0.4245, 0.0045, 0.7241], ["O", 0.9967, 0.3751, 0.8658], ["O", 0.3877, 0.8441, 0.8058], ["O", 0.8384, 0.6795, 0.9552], ["O", 0.3398, 0.1631, 0.9611], ["O", 0.8762, 0.9592, 0.7819], ["O", 0.99, 0.9732, 0.66], ["Ga", 0.5813, 0.7018, 0.7301], ["O", 0.5876, 0.2955, 0.8442], ["O", 0.9941, 0.5279, 0.6562], ["O", 0.5699, 0.3545, 0.7839], ["O", 0.7902, 0.1205, 0.713], ["O", 0.3824, 0.3289, 0.9174], ["Hf", 0.702, 0.4917, 0.7547], ["O", 0.823, 0.1822, 0.771], ["Ga", 0.8219, 0.8157, 0.6752], ["Ga", 0.1591, 0.9785, 0.6797], ["O", 0.054, 0.3767, 0.7295], ["O", 0.0192, 0.0012, 0.9605], ["O", 0.1837, 0.3092, 0.9592], ["Ga", 0.3271, 0.9646, 0.9396], ["N", 0.6074, 0.843, 0.7577], ["Hf", 0.5349, 0.9916, 0.8357], ["N", 0.3001, 0.6064, 0.7737], ["Ga", 0.1779, 0.6603, 0.9436], ["O", 0.6597, 0.9442, 0.8104], ["Ga", 0.2371, 0.656, 0.8076], ["Ga", 0.8419, 0.5191, 0.9389], ["O", 0.7817, 0.6417, 0.7994], ["Ga", 0.6676, 0.0881, 0.6806], ["Hf", 0.4842, 0.3153, 0.8796], ["Hf", 0.9242, 0.9435, 0.8659], ["O", 0.209, 0.549, 0.8397], ["O", 0.3092, 0.1313, 0.657], ["Ga", 0.8309, 0.5129, 0.6745], ["O", 0.9886, 0.0168, 0.9075], ["Ga", 0.4248, 0.8034, 0.7668], ["O", 0.1804, 0.8347, 0.6585], ["Hf", 0.6804, 0.1874, 0.9355], ["O", 0.3194, 0.309, 0.7006], ["Ga", 0.374, 0.7754, 0.8871], ["Hf", 0.8512, 0.1035, 0.8086], ["Hf", 0.0272, 0.6895, 0.7357], ["Hf", 0.991, 0.2251, 0.6986], ["Ga", 0.9168, 0.5987, 0.8061], ["N", 0.4156, 0.618, 0.7058], ["O", 0.7048, 0.86, 0.9589], ["O", 0.1447, 0.5139, 0.9168], ["Hf", 0.9299, 0.9069, 0.7421], ["O", 0.5062, 0.0381, 0.9575], ["O", 0.4809, 0.4961, 0.9604], ["O", 0.0602, 0.8627, 0.7651], ["O", 0.5221, 0.8342, 0.861], ["Hf", 0.3146, 0.4829, 0.9291], ["O", 0.5742, 0.5121, 0.8741], ["Ga", 0.958, 0.3687, 0.7663], ["O", 0.0307, 0.8428, 0.7065], ["O", 0.1835, 0.8267, 0.962], ["O", 0.8283, 0.6674, 0.6574], ["N", 0.2827, 0.8436, 0.751], ["O", 0.5847, 0.4005, 0.719], ["O", 0.361, 0.0355, 0.8242], ["O", 0.7685, 0.8223, 0.8393], ["O", 0.6517, 0.7924, 0.6574], ["O", 0.7589, 0.8285, 0.7113], ["O", 0.6727, 0.3701, 0.6567], ["O", 0.298, 0.0788, 0.7116], ["Hf", 0.1663, 0.1495, 0.9305], ["O", 0.8982, 0.5133, 0.8423], ["Ga", 0.4893, 0.7815, 0.6767], ["O", 0.1541, 0.2965, 0.9035], ["Hf", 0.2461, 0.2048, 0.7385], ["N", 0.3193, 0.3588, 0.8158], ["O", 0.4173, 0.6263, 0.8966], ["O", 0.8805, 0.4952, 0.9011], ["O", 0.9902, 0.1249, 0.8423], ["O", 0.5219, 0.9118, 0.7054], ["Hf", 0.7738, 0.3292, 0.8668], ["Ga", 0.1615, 0.6659, 0.6727], ["Ga", 0.4959, 0.342, 0.9493], ["O", 0.554, 0.0831, 0.7558], ["O", 0.5706, 0.5889, 0.7633], ["O", 0.7578, 0.7985, 0.8951], ["O", 0.3005, 0.6109, 0.9623], ["O", 0.0311, 0.3219, 0.8015], ["N", 0.9175, 0.5142, 0.769], ["N", 0.0456, 0.1081, 0.7233], ["Ga", 0.3396, 0.4603, 0.68], ["O", 0.5501, 0.9619, 0.6521], ["O", 0.816, 0.2132, 0.9025], ["Hf", 0.8436, 0.8523, 0.9355], ["O", 0.1542, 0.3517, 0.6632], ["Hf", 0.1455, 0.3382, 0.8358], ["Hf", 0.2566, 0.9764, 0.867], ["Hf", 0.6924, 0.7627, 0.7961], ["O", 0.3297, 0.8103, 0.9234], ["O", 0.3061, 0.1802, 0.86], ["O", 0.7379, 0.1647, 0.8393], ["O", 0.5538, 0.1561, 0.6923]]}, "definitions": "The barrier for holes is the channel's valence edge less the insulator's, and that for electrons is the insulator's conduction edge less the channel's. By our own rule, the glass's valence edge passes over one filled level for every 20 anions, which in oxides usually puts it 0.2 to 0.7 eV under the highest, and with nitrogen can put it further. Its conduction edge passes over up to as many empty levels that are spread over fewer than ten atoms.", "run_times": ["r²SCAN and HSE06 on the channel's crystal (4 atoms): 11 s on 16 vCPUs (Intel Xeon).", "melt, quench and vibrations of the glass with PET-MAD, 6 runs (112 atoms): 1,540 to 2,683 s each on 4 vCPUs (AMD EPYC, Intel Xeon).", "r²SCAN relaxation of the glass in the DFT code, 6 runs (112 atoms): 340 to 745 s each on 16 vCPUs (AMD EPYC, Intel Xeon).", "levels of the glass in the DFT code, once with HSE06 and twice with dielectric-dependent PBE0, 6 runs (112 atoms): 468 to 1,020 s each on 16 vCPUs (AMD EPYC).", "melt and quench of the insulator on the channel with PET-MAD, 10 runs (294 atoms): 734 to 3,215 s each on 16 vCPUs (AMD EPYC, Intel Xeon).", "r²SCAN relaxation of the stack in the DFT code, 10 runs (384 atoms): 381 to 881 s each on 16 vCPUs (AMD EPYC, Intel Xeon)."]}